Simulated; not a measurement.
{"formula": "Mg6GaSi", "space_group": "Amm2", "property": "optical response and colour of a metal", "method": {"name": "r²SCAN", "program": "dft", "known_error": "In our tests on 21 metals, its reflectance near 633 nm missed the measured one by 4 percentage points in the median, but by 19 to 28 in copper, TiN and AuAl₂, and in an earlier test by 38 in VN."}, "notes": ["The spectrum is that of independent particles, without local fields or spin–orbit coupling. The free electrons' damping isn't calculated, but taken as 0.1 eV. The transitions between bands are smeared by 0.1 eV, and their lifetimes, which would smooth peaks and dips, are left out.", "A reflectance is a flat surface's at normal incidence, and the colour is that of its mirror reflection in daylight. They and ε are means over polarisations. The film is free-standing and has that mean ε, and the sunlight is AM1.5G. The sphere is far smaller than the wavelength, and a value for a range is a mean over photon energy. The dip is the lowest clear local minimum from 390 to 750 nm, and its place is only rough.", "The lowest plasmon is taken as the first energy at which ε₁ rises through zero with an ε₂ under 2, or under 5 if that zero is sharp. The strongest peak of energy loss can lie far higher. Over 8 eV ε₁ often grazes zero, so the plasmon can be many eV wide, and another zero could have counted. Its energy hasn't been tested against measurement."], "structure": {"cell": {"a": 4.341, "b": 7.777, "c": 9.592}, "sites": [["Mg", "2a", 0, 0, 0], ["Mg", "2b", 0.5, 0, 0.2227], ["Mg", "4d", 0, 0.203, 0.724], ["Mg", "4e", 0.5, 0.2065, 0.4921], ["Ga", "2a", 0, 0, 0.415], ["Si", "2b", 0.5, 0, 0.8079]], "relaxed_in": "r²SCAN", "starting_structure": "a calculated one from the Alexandria database"}, "values": {"unscreened_plasma_energy_of_free_electrons_eV": 5.5, "least_unscreened_plasma_energy_over_polarisations_eV": 4.9, "polarisation_of_plasmon_and_onset": "along c", "lowest_plasmon_eV": 12.67, "interband_onset_eV": null, "reflectance_percent": {"450 nm": 77, "550 nm": 72, "633 nm": 68, "650 nm": 69}, "permittivity_at_633_nm": {"ε1": -12, "ε2": 27}, "dip_in_reflectance": {"wavelength_nm": 630, "reflectance_percent": 68}, "interband_ε2": {"0.5 eV": 82, "0.75 eV": 58, "1 eV": 48, "1.25 eV": 46, "1.5 eV": 37, "2 eV": 27, "3 eV": 11, "5 eV": 2.1}, "plasmonic_quality_−ε1/ε2_at_633_nm": 0.45, "colour_CIELAB": {"L*": 88, "a*": -1, "b*": -4, "C*": 4}, "sunlight_absorbed_by_an_opaque_piece_percent": 27, "daylight_through_a_10_nm_film_percent": 13, "width_of_hyperbolic_range_eV": 0.0, "absorption_of_a_small_sphere_in_water_um2_per_um3": {"400 to 700 nm": 8.4, "700 to 1350 nm": 3.2}, "mean_interband_ε2_from_800_to_2500_nm": 52}, "ground_state": {"method": "r²SCAN", "program": "dft", "energy_above_hull_meV_per_atom": 98, "magnetic_order": "none"}, "notes_on_the_results": {"notes": ["The free electrons' plasma energy is 5.50 eV (4.9 along a, 5.0 along b and 6.4 along c). The plasmon is given for light polarised along c, where the crystal conducts best. With the transitions between bands, the lowest plasmon lies at 12.67 eV, where that polarisation's ε₁ rises through zero and ε₂, with the free electrons' part, is 0.10.", "For light polarised along c, the ε₂ of the transitions between bands is already over 1 at 0.3 eV, the lowest energy that is looked at, so no onset is given. A clear window, in which it stays under 1 just above the plasmon, is looked for only where the plasmon lies under 5 eV.", "At 633 nm, by axis, ε is 4.8 + 27i along a, −21 + 32i along b and −21 + 22i along c. Depending on the polarisation, it reflects 56% along a, 74% along b and 75% along c, a contrast of 20 points by the unrounded values.", "The absorption of a small sphere of it in water has no strong, clear peak between 0.5 and 5 eV, but rises to 115 μm² per μm³ by 5 eV. The sphere's plasmon needs ε₁ near −3.5 and a small ε₂.", "From 1.82 eV to 2.23 eV, ε₁ is negative for one polarisation and positive for another, and that is the widest of several such stretches. But to count as hyperbolic it has to be larger in size than ε₂ in both, and no such range is 0.05 eV wide. Within that stretch it comes nearest at 2.04 eV, where ε is 6.5 + 30i along a, −21 + 31i along b and −20 + 21i along c."]}, "run_times": {"this_property": ["r²SCAN single point with independent-particle optics (8 atoms, 360 k-points, 180-point k-mesh for the optics, 88 bands, k·p interpolation between the k-points): 98 s on 4 vCPUs (Intel Xeon)."]}}